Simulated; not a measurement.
{"formula": "Nb2Rh2InSb", "space_group": "I-42d", "property": "piezoelectric response", "method": {"name": "r²SCAN, from the Berry phases and stresses of strained cells, the Born charges and the vibrations at Γ, at 0 K", "program": "dft", "known_error": "In our tests of r²SCAN on three crystals like wurtzite, d₃₃ was 2 to 20% from the measured one, and a soft crystal's coefficients, or those whose electrons' and atoms' parts largely cancel, can be much further off."}, "notes": ["The coefficients are the independent ones of one domain, in Voigt's notation, with x along a and y in the plane of a and b. e is for a held strain, and d for a free crystal. Both change sign in the inverted crystal.", "The values leave out spin–orbit coupling.", "The remaining notes are on the crystal's structure and ground state.", "In an intermetallic compound, boride, carbide or silicide of a transition metal, the gap in r²SCAN can be too wide as well as too narrow."], "values": {"largest_longitudinal_e_C_per_m2": 1.0, "largest_longitudinal_d_pC_per_N": 7.2, "largest_shear_d_pC_per_N": 12.6, "size_of_hydrostatic_d_pC_per_N": 0.0, "largest_longitudinal_g_mV_m_per_N": 23.9, "largest_thickness_coupling_k2_percent": 1.3, "largest_shear_thickness_coupling_k2_percent": 3.6, "largest_clamped_film_e31f_C_per_m2": 1.04, "largest_harvesting_figure_GPa": 3.7, "e_C_per_m2": {"e14": 0.85, "e36": 0.88}, "d_pC_per_N": {"d14": 12.3, "d36": 12.6}, "elastic_constants_GPa": {"C11": 254, "C12": 124, "C13": 125, "C33": 252, "C44": 69.3, "C66": 70.0}}, "structure": {"cell": {"a": 6.16, "c": 12.345}, "sites": [["Nb", "8c", 0, 0, 0.2467], ["Rh", "8d", 0.2591, 0.25, 0.125], ["In", "4a", 0, 0, 0], ["Sb", "4b", 0, 0, 0.5]], "relaxed_in": "r²SCAN", "starting_structure": "a calculated one from the Open Quantum Materials Database"}, "ground_state": {"method": "r²SCAN", "program": "dft", "energy_above_hull_meV_per_atom": 0, "magnetic_order": "none"}, "notes_on_the_results": {"notes": ["The longitudinal e is largest in size along (x, y, z) = (0.58, 0.58, 0.58), at +1.00 C/m². Of that, +0.40 comes from the electrons with the atoms held, and +0.60 from the atoms' shifts, to which the vibration at 215 cm⁻¹ (43% Rh, 35% Nb and 21% In, by kinetic energy) gives +0.43.", "A plate's most nearly longitudinal thickness vibration has a coupling k² of up to 1.3%, with the plate's normal along (x, y, z) = (0.58, 0.58, 0.58). Along it, the static permittivity with the cell held is 32.6, and the stiffness against stretching is 260 GPa. A shear thickness vibration's k² is up to 3.6%, with the normal along (x, y, z) = (0.70, 0.00, 0.71). Its motion is along (x, y, z) = (0.00, 1.00, 0.00), with an e of 0.87 C/m² in size and a stiffness at zero field of 69.7 GPa. The static permittivity along that normal is 32.4.", "In a film that its substrate holds in the plane, the transverse coefficient e₃₁,f, which is the charge on its faces for a stretch in the plane, is up to 1.04 C/m² in size, with the film's normal along (x, y, z) = (0.48, 0.48, 0.74). With that normal, e₃₁,f is −1.04 C/m² for a stretch along (x, y, z) = (0.71, −0.71, 0.00), against −0.62 for one across that. Of the −1.04, −0.43 comes from the electrons with the atoms held, and −0.61 from the atoms' shifts, to which the vibration at 219 cm⁻¹ (71% Rh, 17% Nb and 12% In, by kinetic energy) gives −0.52. The harvesting figure e₃₁,f²/ε is up to 3.7 GPa, with the normal along (x, y, z) = (0.48, 0.48, 0.74), where the film's relative permittivity is 32.9.", "In size, the largest longitudinal d is 7.2 pC/N, along (x, y, z) = (0.58, 0.58, 0.58). The largest voltage coefficient g of a plate with electrodes on its faces, which is d over the free crystal's permittivity, both along its normal, is 23.9 mV m/N, along (x, y, z) = (0.58, 0.58, 0.58). The largest shear coefficient of any cut is 12.6 pC/N in size, with the field along c, and the shear in the plane normal to the field. The crystal isn't polar, so an equal pressure on all sides gives no polarisation."]}, "run_times": {"this_property": ["r²SCAN DFPT Γ-point phonons, permittivity and Born charges with their ground state (12 atoms, 200 k-points, further k-points of its own for the field's response): 2.5 min on 16 vCPUs (Intel Xeon).", "r²SCAN single point with Berry-phase polarisation (12 atoms, 8×8×8 k-mesh): 54 s on 4 vCPUs (Intel Xeon).", "r²SCAN single point with Berry-phase polarisation, 4 runs (12 atoms, 8×8×8 k-mesh): 20 to 39 s each on 16 vCPUs (Intel Xeon), summing to 2.0 min.", "Together these used 76 vCPU-minutes."]}}